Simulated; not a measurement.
{"series": "Knocking atoms off bare amorphous InGaZnO₄, then modified (O replaced by 2 F: 1 in the cell, or 0.9 per nm²), along the normal", "what_changes": "the kicked atoms", "about": "These values are gathered from the members' own records, and the series may have further members that aren't given here. A pair of members is compared in the methods that have both. The methods disagree on it if two put it in opposite orders, each by more than any stated margin, and it's otherwise too close to tell if one is within that margin. Signs are counted likewise. A percentage is null where the mean size is within the margin. Agreement between methods doesn't show that they're right.", "quantities": [{"quantity": "the least kick that takes it off, in eV", "methods_and_checks": ["Molecular dynamics in r²SCAN in VASP, on few k-points, with each threshold found to within 3%. Where surfaces are compared, each has one site, chosen for its few bonds to the host, and beside a foreign atom if any is. It needn't be the easiest site. A group's atoms all get the same velocity, and the threshold for a recoil of just one of them could be quite different. A sample was searched again in other functionals. Three thresholds in r²SCAN were checked against electron-beam damage. A threshold's largest part is the energy to free an atom, which was checked by 24 elements' cohesive energies, without zero-point or spin–orbit terms. In r²SCAN those are a mean of 0.36 eV (6%) off, and the differences between elements 0.51 eV (25%), of which 94% have the right sign. The three thresholds meet the marks that were set beforehand, and those differences miss theirs, of 20%. Neither check has a surface of this sort, so it's unchecked."], "members": [{"member": "F from atom 92, with 3 bonds to Ga, In and Zn", "note": "It probably has to squeeze past another atom. After a weaker kick it comes back while moving fast sideways, and might then bounce off.", "r²SCAN": 12.2}, {"member": "F from atom 93, with 2 bonds to Ga and In", "r²SCAN": 6.35}, {"member": "GaF from atom 90, with 5 bonds to F, In and O", "note": "GaFO leaves.", "r²SCAN": 16.7}, {"member": "In from atom 70, with 4 bonds to F and O", "r²SCAN": 13.3}, {"member": "InF from atom 70, with 4 bonds to Ga and O", "r²SCAN": 12.8}]}, {"quantity": "the frozen removal energy, in eV", "methods_and_checks": ["In VASP, on few k-points. The energy to take the kicked atoms far away with every atom frozen, theirs and the slab's, as single points on the r²SCAN structure. The slab and the free atoms are each neutral, and each the lowest that a few starting spins led to. The other methods start from r²SCAN's electronic states, and only rVV10 has long-range dispersion. Nothing relaxes, so it's more than a desorption energy. It can't be measured."], "members": [{"member": "F from atom 92, with 3 bonds to Ga, In and Zn", "r²SCAN": 5.45, "r²SCAN+rVV10": 5.54, "PBEsol": 5.36, "RPBE": 4.65, "HSE06": 5.26}, {"member": "F from atom 93, with 2 bonds to Ga and In", "r²SCAN": 5.78, "r²SCAN+rVV10": 5.84, "PBEsol": 5.9, "RPBE": 5.29, "HSE06": 5.65}, {"member": "GaF from atom 90, with 5 bonds to F, In and O", "r²SCAN": 9.05, "r²SCAN+rVV10": 9.33, "PBEsol": 8.79, "RPBE": 6.97, "HSE06": 9.07}, {"member": "In from atom 70, with 4 bonds to F and O", "r²SCAN": 10.51, "r²SCAN+rVV10": 10.76, "PBEsol": 10.76, "RPBE": 8.94, "HSE06": 10.47}, {"member": "InF from atom 70, with 4 bonds to Ga and O", "r²SCAN": 7.27, "r²SCAN+rVV10": 7.57, "PBEsol": 7.45, "RPBE": 5.65, "HSE06": 6.96}], "agreement": {"margin": 0.1, "all methods": {"on_each_member's_sign": {"agree": 5, "disagree": 0}, "on_each_pair's_order": {"agree": 10, "disagree": 0}}, "r²SCAN+rVV10 against r²SCAN": {"on_each_member's_sign": {"agree": 5, "disagree": 0}, "on_each_pair's_order": {"agree": 10, "disagree": 0}, "mean_difference": 0.196, "mean_absolute_difference_as_percent_of_the_mean_size": 2.6, "mean_absolute_difference_in_changes_between_members_as_percent_of_their_mean_size": 5.0}, "PBEsol against r²SCAN": {"on_each_member's_sign": {"agree": 5, "disagree": 0}, "on_each_pair's_order": {"agree": 10, "disagree": 0}, "mean_difference": 0.04, "mean_absolute_difference_as_percent_of_the_mean_size": 2.4, "mean_absolute_difference_in_changes_between_members_as_percent_of_their_mean_size": 9.6}, "RPBE against r²SCAN": {"on_each_member's_sign": {"agree": 5, "disagree": 0}, "on_each_pair's_order": {"agree": 10, "disagree": 0}, "mean_difference": -1.31, "mean_absolute_difference_as_percent_of_the_mean_size": 17.2, "mean_absolute_difference_in_changes_between_members_as_percent_of_their_mean_size": 29.9}, "HSE06 against r²SCAN": {"on_each_member's_sign": {"agree": 5, "disagree": 0}, "on_each_pair's_order": {"agree": 10, "disagree": 0}, "mean_difference": -0.13, "mean_absolute_difference_as_percent_of_the_mean_size": 1.8, "mean_absolute_difference_in_changes_between_members_as_percent_of_their_mean_size": 6.0}}}]}